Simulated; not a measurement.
{"series": "A molecule breaks one of a surface atom's bonds (the etchant: X₂; the proton's relay: none; the surface: Si(100)-(2×1), with one X on each dimer atom; the site: 1; the bond: to *Ge (a back bond); the atom's end groups: X₂; the atom's bonds to the solid: 2; the earlier steps: 1 × X₂; the atom's replaced neighbours: 2 Ge)", "what_changes": "the halogen X", "about": "These values are gathered from the members' own records, and the series may have further members that aren't given here. A pair of members is compared in the methods that have both. The methods disagree on it if two put it in opposite orders, each by more than any stated margin, and it's otherwise too close to tell if one is within that margin. Signs are counted likewise. A percentage is null where the mean size is within the margin. Agreement between methods doesn't show that they're right.", "quantities": [{"quantity": "the adsorption energy, in eV", "methods_and_checks": [{"for": ["F"], "about": "Plane-wave PAW DFT on slabs in the DFT code, with no zero-point terms. A learned potential proposed the structures, r²SCAN+rVV10 converged them, and any other method is a single point on those. Where 17 saddles from the same search were set against experiments, mostly for small molecules on silicon and metals, r²SCAN+rVV10's energy from the gas was off by 0.38 eV on average (70% of their mean size), and too low in 16. Against seven measured activation energies of eliminations from silanes, halodisilanes and germanes in the gas, r²SCAN+rVV10 with zero-point terms was off by 0.18 eV on average (8%), and missed our mark on the changes between like reactions (0.28 eV off, or about 100% of their mean size). On those molecules ωB97M-V (7%) and CCSD(T) (5%) met our marks. The highest step of one atom's removal didn't predict the measured activation energies of eight whole etches of Si and SiO₂, and missed our mark. Three of those, all by halogens or their atoms, had a stage for which no path to a stable product was found, and the other five were off by 0.8 eV on average (about 80%). RPBE has no dispersion term, so can put a state that dispersion binds, as it does a large adsorbed molecule, far too high. The methods' agreement is therefore also counted without it."}, {"for": ["Cl"], "about": "Plane-wave PAW DFT on slabs in the DFT code, with no zero-point terms. A learned potential proposed the structures, r²SCAN+rVV10 converged them, and any other method is a single point on those. Where 17 saddles from the same search were set against experiments, mostly for small molecules on silicon and metals, r²SCAN+rVV10's energy from the gas was off by 0.38 eV on average (70% of their mean size), and too low in 16. Against seven measured activation energies of eliminations from silanes, halodisilanes and germanes in the gas, r²SCAN+rVV10 with zero-point terms was off by 0.18 eV on average (8%), and missed our mark on the changes between like reactions (0.28 eV off, or about 100% of their mean size). On those molecules ωB97M-V (7%) and CCSD(T) (5%) met our marks. The highest step of one atom's removal didn't predict the measured activation energies of eight whole etches of Si and SiO₂, and missed our mark. Three of those, all by halogens or their atoms, had a stage for which no path to a stable product was found, and the other five were off by 0.8 eV on average (about 80%). RPBE has no dispersion term, so can put a state that dispersion binds, as it does a large adsorbed molecule, far too high. The methods' agreement is therefore also counted without it. A value “on a cluster” is a hybrid's on the slab, corrected to the named method on a cluster that is cut from it, and so isn't independent of that hybrid's."}], "members": [{"member": "F", "note": "Its own record lists a doubt. A search for the etchant's first reaction there has a record of its own.", "r²SCAN+rVV10": -0.18, "HSE06-D3(BJ)": -0.03, "rev-vdW-DF2": -0.1, "RPBE": 0.17}, {"member": "Cl", "note": "Its own record lists a doubt. Its layer is crowded, and the value includes that strain or its relief.", "r²SCAN+rVV10": -0.17, "CCSD(T) on a cluster": -0.18, "HSE06-D3(BJ)": -0.19, "rev-vdW-DF2": -0.15, "RPBE": 0.11, "ωB97M-V": -0.18}], "agreement": {"margin": 0.03, "all methods but RPBE and CCSD(T) on a cluster": {"on_each_member's_sign": {"agree": 1, "disagree": 0, "too_close_to_tell": 1}, "on_each_pair's_order": {"agree": 0, "disagree": 0, "too_close_to_tell": 1}}, "all methods": {"on_each_member's_sign": {"agree": 0, "disagree": 2}, "on_each_pair's_order": {"agree": 0, "disagree": 0, "too_close_to_tell": 1}}, "HSE06-D3(BJ) against r²SCAN+rVV10": {"on_each_member's_sign": {"agree": 1, "disagree": 0, "too_close_to_tell": 1}, "on_each_pair's_order": {"agree": 0, "disagree": 0, "too_close_to_tell": 1}, "mean_difference": 0.065, "mean_absolute_difference_as_percent_of_the_mean_size": 48.6, "mean_absolute_difference_in_changes_between_members_as_percent_of_their_mean_size": null}, "rev-vdW-DF2 against r²SCAN+rVV10": {"on_each_member's_sign": {"agree": 2, "disagree": 0}, "on_each_pair's_order": {"agree": 0, "disagree": 0, "too_close_to_tell": 1}, "mean_difference": 0.05, "mean_absolute_difference_as_percent_of_the_mean_size": 28.6, "mean_absolute_difference_in_changes_between_members_as_percent_of_their_mean_size": null}, "RPBE against r²SCAN+rVV10": {"on_each_member's_sign": {"agree": 0, "disagree": 2}, "on_each_pair's_order": {"agree": 0, "disagree": 0, "too_close_to_tell": 1}, "mean_difference": 0.315, "mean_absolute_difference_as_percent_of_the_mean_size": 180.0, "mean_absolute_difference_in_changes_between_members_as_percent_of_their_mean_size": null}}}, {"quantity": "the reaction energy, in eV", "methods_and_checks": [{"for": ["F"], "about": "Plane-wave PAW DFT on slabs in the DFT code, with no zero-point terms. A learned potential proposed the structures, r²SCAN+rVV10 converged them, and any other method is a single point on those. Where 17 saddles from the same search were set against experiments, mostly for small molecules on silicon and metals, r²SCAN+rVV10's energy from the gas was off by 0.38 eV on average (70% of their mean size), and too low in 16. Against seven measured activation energies of eliminations from silanes, halodisilanes and germanes in the gas, r²SCAN+rVV10 with zero-point terms was off by 0.18 eV on average (8%), and missed our mark on the changes between like reactions (0.28 eV off, or about 100% of their mean size). On those molecules ωB97M-V (7%) and CCSD(T) (5%) met our marks. The highest step of one atom's removal didn't predict the measured activation energies of eight whole etches of Si and SiO₂, and missed our mark. Three of those, all by halogens or their atoms, had a stage for which no path to a stable product was found, and the other five were off by 0.8 eV on average (about 80%). RPBE has no dispersion term, so can put a state that dispersion binds, as it does a large adsorbed molecule, far too high. The methods' agreement is therefore also counted without it."}, {"for": ["Cl"], "about": "Plane-wave PAW DFT on slabs in the DFT code, with no zero-point terms. A learned potential proposed the structures, r²SCAN+rVV10 converged them, and any other method is a single point on those. Where 17 saddles from the same search were set against experiments, mostly for small molecules on silicon and metals, r²SCAN+rVV10's energy from the gas was off by 0.38 eV on average (70% of their mean size), and too low in 16. Against seven measured activation energies of eliminations from silanes, halodisilanes and germanes in the gas, r²SCAN+rVV10 with zero-point terms was off by 0.18 eV on average (8%), and missed our mark on the changes between like reactions (0.28 eV off, or about 100% of their mean size). On those molecules ωB97M-V (7%) and CCSD(T) (5%) met our marks. The highest step of one atom's removal didn't predict the measured activation energies of eight whole etches of Si and SiO₂, and missed our mark. Three of those, all by halogens or their atoms, had a stage for which no path to a stable product was found, and the other five were off by 0.8 eV on average (about 80%). RPBE has no dispersion term, so can put a state that dispersion binds, as it does a large adsorbed molecule, far too high. The methods' agreement is therefore also counted without it. A value “on a cluster” is a hybrid's on the slab, corrected to the named method on a cluster that is cut from it, and so isn't independent of that hybrid's."}], "members": [{"member": "F", "note": "Its own record lists a doubt. A search for the etchant's first reaction there has a record of its own.", "r²SCAN+rVV10": -7.24, "HSE06-D3(BJ)": -6.91, "rev-vdW-DF2": -6.82, "RPBE": -6.16, "ωB97M-V": -7.29}, {"member": "Cl", "note": "Its own record lists a doubt. Its layer is crowded, and the value includes that strain or its relief.", "r²SCAN+rVV10": -2.59, "CCSD(T) on a cluster": -2.5, "HSE06-D3(BJ)": -2.46, "rev-vdW-DF2": -2.36, "RPBE": -1.37, "ωB97M-V": -2.65}], "agreement": {"margin": 0.03, "all methods but RPBE and CCSD(T) on a cluster": {"on_each_member's_sign": {"agree": 2, "disagree": 0}, "on_each_pair's_order": {"agree": 1, "disagree": 0}}, "all methods": {"on_each_member's_sign": {"agree": 2, "disagree": 0}, "on_each_pair's_order": {"agree": 1, "disagree": 0}}, "HSE06-D3(BJ) against r²SCAN+rVV10": {"on_each_member's_sign": {"agree": 2, "disagree": 0}, "on_each_pair's_order": {"agree": 1, "disagree": 0}, "mean_difference": 0.23, "mean_absolute_difference_as_percent_of_the_mean_size": 4.7, "mean_absolute_difference_in_changes_between_members_as_percent_of_their_mean_size": 4.3}, "rev-vdW-DF2 against r²SCAN+rVV10": {"on_each_member's_sign": {"agree": 2, "disagree": 0}, "on_each_pair's_order": {"agree": 1, "disagree": 0}, "mean_difference": 0.325, "mean_absolute_difference_as_percent_of_the_mean_size": 6.6, "mean_absolute_difference_in_changes_between_members_as_percent_of_their_mean_size": 4.1}, "ωB97M-V against r²SCAN+rVV10": {"on_each_member's_sign": {"agree": 2, "disagree": 0}, "on_each_pair's_order": {"agree": 1, "disagree": 0}, "mean_difference": -0.055, "mean_absolute_difference_as_percent_of_the_mean_size": 1.1, "mean_absolute_difference_in_changes_between_members_as_percent_of_their_mean_size": 0.2}, "RPBE against r²SCAN+rVV10": {"on_each_member's_sign": {"agree": 2, "disagree": 0}, "on_each_pair's_order": {"agree": 1, "disagree": 0}, "mean_difference": 1.15, "mean_absolute_difference_as_percent_of_the_mean_size": 23.4, "mean_absolute_difference_in_changes_between_members_as_percent_of_their_mean_size": 3.0}}}]}